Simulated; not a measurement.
{"film": "amorphous In–Zn oxide (In:Zn = 1:2)", "defect": "an oxygen vacancy", "series": "Oxygen vacancies in amorphous In–Zn oxide (In:Zn = 1:2), from site to site", "method": "Plane-wave PAW DFT in our DFT code, at the one k-point (¼, ¼, ¼) and at the film's own fixed lattice. r²SCAN found the structures, with the middle of a smooth cutoff at 330 eV in the searches and then at 540 eV. HSE06, DD-PBE0 and HISS are single points at those structures, at 510 eV. DD-PBE0 has 1/ε∞ = 0.249 of exact exchange, by the film's calculated ε∞, and HISS is a double range-separated hybrid. An even number of electrons was relaxed without spin, and then tested for a lower magnetic state in r²SCAN, but in the hybrids only at saddles with a narrow gap. \"HSE06, relaxed\" is no single point, but has each structure converged again in HSE06. At each charge DFT relaxed starting structures about the site, and for a full shell that stayed there a learned potential proposed more. The lowest form at the site was taken, which needn't be the lowest in the cell. Where hops were searched, it then settled, step by step, into any lower minimum that it reaches with its electrons kept, either over less than 0.2 eV or, if that minimum is no hop away, by a way no higher than its lowest hop. Values are for the settled form unless they say otherwise. A vacancy lies at that O site of the perfect film which is left over when all O are matched to those by the least movement, so it can move while trapped electrons stay on some of the same metals. An ionised one often settles at another site, and its main level then includes that move. Annealing, which wasn't done, would let an ionised one find lower sites and the glass close up further about it, and so raise its levels. A formation energy has the Fermi level at the conduction edge, counts O from ½O₂ and H from ½H₂ at rest, and has Kumagai and Oba's correction for a charge's images. A level (q/q′) is the Fermi level at which those charges tie. Levels are counted from the same method's conduction edge in the perfect cell, with its atoms at rest, so a negative one is in the gap and a positive one in the band. That edge is at Γ, from a 2×2×2 mesh. Electrons that spread over more than a quarter of the atoms are the band's, and give no value. Atoms' shares and charges, lengths and harmonic wavenumbers are r²SCAN's. A free energy adds the ideal gas and three modes for each atom that comes or goes, and no other change in the film's vibrations or edges. To see whether the glass itself had relaxed, each full shell's form was undone, with any missing O put back in the best of up to 25 holes. A form one hop away wasn't, and may include such a gain. It's the end of one of the lowest few hops, and others may end lower. In, Ga and Zn count as bonded to O within 2.65, 2.35 and 2.5 Å, and to H within 2.45, 2.2 and 2.25. A bond to O is broken or made if it passes that by 0.15 Å on both sides. Coordinates are in Å from the O, the vacant site, the H or the middle of two H.", "film's_making": "The film is modelled by 7 cubic, periodic and stoichiometric cells of 156 atoms, with no surface and no hydrogen of their own. A learned potential cooled each from a melt, at 10 K/ps from 1,900 to 700 K, at no pressure. 1 more of this film's cells was dropped for beginning to crystallise. r²SCAN relaxed the cells to zero pressure, though a cube keeps a shear stress of about 1 GPa, and aged them: it put a vacancy (neutral, and +2) or a proton at each O, or a hydride beside each metal atom, relaxed, undid that and relaxed again, and kept any form that was over 0.04 eV lower with no O–O or metal–metal bond. A wider search can still find lower ones. A sputtered or ALD film isn't made so, and its structure may differ.", "known_errors": "At 34 sites r²SCAN's search was repeated with twice the effort and another seed. Of their 60 forms, 49 kept their energy within 0.05 eV. Seven came out lower, by up to 0.4 eV (about 30% of r²SCAN's gap), and four higher, by up to 0.75. Forms in five compositions were relaxed again in cells eight times as large, in r²SCAN at the lower cutoff and with no new search. Some bare vacancies then gave their electrons to the band, and fell by 0.4 to 1.5 eV (30% of r²SCAN's gap or more), so the small cell can hold forms that a film wouldn't. They were all three neutral ones whose filled level lay within 0.3 eV of the conduction edge, three of 13 from there to 0.7, and seven of nine at +1 within 0.6, but none of 13 deeper forms. With electrons kept at the defect, 39 levels moved by 0.05 eV (root mean square; 4% of that gap), and 81 formation energies by 0.06, but 20 others, in which more than five atoms move over 0.5 Å, by 0.18 (15%). At the same structures, 16 r²SCAN levels differed in VASP by 0.04 eV, and 40 formation energies by 0.07 (root mean squares; 3 and 5% of the gap). From each method's conduction edge, 29 levels lay on average 0.57 eV higher in r²SCAN than in the RPA with G₀W₀'s edge, and 0.40 higher in HSE06 (19 and 14% of G₀W₀'s gap). DD-PBE0's and HISS's differed from the RPA's by 2 and 5% of it (root mean squares), though their gaps are 17% wider. Where the ionised vacancy barely stays at its site, how far it settles depends on the search. ", "lab_check": "We found no measured thermodynamic level or formation energy of this defect in an amorphous film, so those and their trends with composition are unchecked. In crystalline ZnO, each method makes the vacancy deep, with no stable +1 charge, as is observed. Its filled level's depth there was 32% (1.0 eV) less than its absorption peak's energy in HSE06, which misses our bar of 0.8 eV, and 9 to 11% less in DD-PBE0 and HISS. With no bar set, 53 neutral vacancies' filled levels in amorphous InGaZnO₄ were compared with the mean optical depths of states in two sorts of transistor, which were put down to vacancies only by comparison with DFT. On average HSE06's were 17 and 31% too shallow, DD-PBE0's 36 and 13% too deep, and HISS's within 15%. HSE06's gap of amorphous InGaZnO₄ is 21% under measured ones, and DD-PBE0's and HISS's are 8 to 9% over.", "cell": {"atoms": "In24 Zn48 O84", "side_Å": 12.44, "film's_density_g/cm³": 6.17}, "site": "cell 3, site 138 (In2Zn2), an O that was chosen at random, apart from its cell's others", "that_O_in_the_perfect_film": {"its_metals_(and_how_many_O_each_has)": "Zn at 2.02 Å (4 O), Zn at 2.07 Å (5 O), In at 2.14 Å (5 O), In at 2.33 Å (6 O)", "Bader_charge_e": -1.29, "electron's_potential_energy_over_the_mean_at_O_eV": -0.01, "atoms_within_3.5_Å_xyz": "O 0.00 0.00 0.00; Zn 0.77 -0.98 -1.59; Zn 1.63 0.47 1.20; In 0.05 1.95 -0.87; In -2.08 -0.75 0.73; O 2.17 1.85 -0.41; O 1.56 -2.50 -0.61; O -0.35 2.84 1.04; O -1.72 1.62 -1.97; O -2.45 -1.46 -1.18; Zn -0.04 -3.18 0.32; Zn -1.82 -0.29 -2.65; Zn -1.71 1.87 2.03; O -1.80 0.09 2.73; O 1.25 -0.83 2.92; O -1.35 -2.54 1.63; O 3.25 -0.61 0.84; O -3.15 1.19 0.68; O -0.19 -1.15 -3.28"}, "cell's_gap_eV": {"r²SCAN": 0.9, "HSE06": 1.99, "DD-PBE0": 2.67, "HISS": 2.89, "HSE06, relaxed": 2.07}, "calculated_static_permittivity_in_the_correction": 14.1, "charges": [{"charge": "+2", "starting_structures": "30, of which 5 went to another place or bonding", "film's_change": {"furthest_move": "Zn by 1.04 Å", "move_over_0.5_Å": "6 Zn, 5 O and 2 In", "bonds_broken": "1 In–O and 4 Zn–O", "bonds_made": "2 In–O and 5 Zn–O"}, "atoms_within_3.5_Å_xyz": "Zn 0.65 -1.19 -1.84; Zn 1.73 0.88 1.23; O -1.58 -1.49 -0.95; O -0.02 2.29 1.18; In -2.31 -0.98 0.92; O 1.47 -2.33 -0.55; O 2.10 1.98 -0.44; O -1.46 1.70 -1.87; In 0.12 2.81 -0.90; Zn 0.26 -2.89 0.75; O 1.14 -0.66 2.77; Zn -1.70 1.78 1.98; Zn -1.83 -0.21 -2.59; O 3.15 -0.44 0.81; O -3.13 1.01 0.70; O -1.90 0.02 2.78; O 2.45 -0.46 -2.36; O -1.30 -2.65 1.82", "formation_energy_eV": {"r²SCAN": 2.87, "HSE06": 3.05, "DD-PBE0": 3.67, "HISS": 4.06, "HSE06, relaxed": 3.12}, "of_which_the_images'_correction_in_r²SCAN_eV": 0.39, "a_lower_form_one_hop_away": {"hop": "the vacancy moves", "barrier_in_r²SCAN_eV": 0.32, "formation_energy_eV": {"r²SCAN": 2.49, "HSE06": 2.63, "DD-PBE0": 3.24, "HISS": 3.55, "HSE06, relaxed": 2.69}}}, {"charge": "+1", "starting_structures": "4, of which 2 gave electrons to the conduction band", "trapped_electrons": {"of_the_highest_filled_level": "In with 4 O has 20% (and gains 0.39 e), Zn with 3 O has 13% (and gains 0.18 e)", "closest_of_those_metals": "In–Zn at 3.00 Å, against 3.10 in the perfect film"}, "film's_change": {"furthest_move": "Zn by 0.47 Å"}, "trapped_electrons'_Kohn–Sham_level_eV": {"r²SCAN": -0.3, "HSE06": -0.84, "DD-PBE0": -1.48, "HISS": -1.38, "HSE06, relaxed": -0.82}, "formation_energy_eV": {"r²SCAN": 3.67, "HSE06": 3.63, "DD-PBE0": 3.95, "HISS": 4.31, "HSE06, relaxed": 3.66}, "of_which_the_images'_correction_in_r²SCAN_eV": 0.13}, {"charge": "0", "starting_structures": "39, of which 9 gave electrons to the conduction band", "trapped_electrons": {"of_the_highest_filled_level": "In with 4 O has 20% (and gains 0.73 e), Zn with 3 O has 13% (and gains 0.29 e)", "closest_of_those_metals": "In–Zn at 2.65 Å, against 3.10 in the perfect film"}, "film's_change": {"furthest_move": "In by 0.47 Å", "bonds_broken": "1 In–O"}, "atoms_within_3.5_Å_xyz": "In 0.11 1.49 -0.82; Zn 0.79 -0.92 -1.71; Zn 1.93 0.71 1.31; In -2.33 -0.84 0.81; O -0.28 2.69 1.01; O 1.47 -2.45 -0.69; O -2.38 -1.43 -1.15; O 2.38 1.83 -0.33; O -1.75 1.65 -1.96; O 1.24 -0.70 2.85; Zn -1.68 1.83 2.04; Zn -0.11 -3.21 0.25; Zn -1.80 -0.27 -2.66; O -1.34 -2.51 1.61; O -1.84 0.06 2.72; O 3.29 -0.63 0.84; O -3.19 1.15 0.70", "trapped_electrons'_Kohn–Sham_level_eV": {"r²SCAN": -0.28, "HSE06": -0.83, "DD-PBE0": -1.47, "HISS": -1.31, "HSE06, relaxed": -0.88}, "formation_energy_eV": {"r²SCAN": 3.68, "HSE06": 3.4, "DD-PBE0": 3.42, "HISS": 3.76, "HSE06, relaxed": 3.41}}], "level_(+2/0)_from_the_conduction_edge_eV": {"r²SCAN": 0.4, "HSE06": 0.17, "DD-PBE0": -0.12, "HISS": -0.15, "HSE06, relaxed": 0.14}, "that_level_with_the_lower_forms_one_hop_away_eV": {"r²SCAN": 0.59, "HSE06": 0.38, "DD-PBE0": 0.09, "HISS": 0.11, "HSE06, relaxed": 0.36}, "stable_charge_at_the_conduction_edge,_before_any_hop": {"r²SCAN": "+2", "HSE06": "+2", "DD-PBE0": "0", "HISS": "0", "HSE06, relaxed": "+2"}, "those_methods_agree_on_it": false, "levels_with_every_charge_at_the_chosen_site_eV": {"(+2/+1)": {"r²SCAN": 0.8, "HSE06": 0.57, "DD-PBE0": 0.28, "HISS": 0.25, "HSE06, relaxed": 0.54}, "(+1/0)": {"r²SCAN": 0.0, "HSE06": -0.23, "DD-PBE0": -0.53, "HISS": -0.55, "HSE06, relaxed": -0.26}}, "correlation_energy_U_there,_the_second_electron's_level_less_the_first's_eV": {"r²SCAN": -0.8, "HSE06": -0.8, "DD-PBE0": -0.81, "HISS": -0.8, "HSE06, relaxed": -0.8}, "notes": ["At charge +1, in r²SCAN, the highest filled level lies over the conduction edge or within 0.6 eV of it, so in a larger cell the band may take its electrons.", "At charge 0, in r²SCAN, the highest filled level lies over the conduction edge or within 0.3 eV of it, so in a larger cell the band may take its electrons.", "In DD-PBE0 and HISS, the other charge is the stable one after that hop."], "note_on_the_runs": "A run of rough relaxations has up to four, with the time of all and the steps of the longest.", "run_times": ["rough r²SCAN relaxations of a search, in our DFT code, 27 runs (155 to 156 atoms): 36 to 478 s each on 8 vCPUs (AMD EPYC, Intel Xeon).", "relaxations with a learned potential, and not DFT, 2 runs (155 atoms): 6 to 7 s each on one shared H100.", "rough r²SCAN relaxations of a search, in our DFT code, 11 runs (155 to 156 atoms): 116 to 1,006 s each on 4 vCPUs (AMD EPYC, Intel Xeon).", "r²SCAN relaxation and single point, in our DFT code, 4 runs (155 to 156 atoms): 125 to 409 s each on 8 vCPUs (AMD EPYC, Intel Xeon).", "single points in HSE06, DD-PBE0, HISS, with the search for lower states, in our DFT code (155 atoms): 577 s on 16 vCPUs (AMD EPYC).", "HSE06 relaxation and single point, in our DFT code (155 atoms): 750 s on 16 vCPUs (Intel Xeon).", "single points in HSE06, DD-PBE0, HISS, with the search for lower states, in our DFT code, 2 runs (155 atoms): 40 to 117 s each on one H100.", "HSE06 relaxation and single point, in our DFT code, 2 runs (155 atoms): 21 to 49 s each on one H100.", "the molecule O₂ in each method, in our DFT code (2 atoms): 65 s on one H200.", "r²SCAN force constants by finite differences, in our DFT code (156 atoms): 235 s on 8 vCPUs (Intel Xeon).", "single points in HSE06, DD-PBE0, HISS, with the search for lower states, in our DFT code (156 atoms): 35 s on one H200.", "HSE06 relaxation and single point, in our DFT code (156 atoms): 18 s on one H200.", "single points in r²SCAN, HSE06, DD-PBE0, HISS, with the search for lower states, in our DFT code (156 atoms): 93 s on one H200.", "single points in HSE06, with the search for lower states, in our DFT code (156 atoms): 37 s on one H200."]}